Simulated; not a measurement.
{"formula": "ScSbO4", "space_group": "Cmmm", "property": "effective masses", "method": {"name": "r²SCAN without spin–orbit coupling or phonons, as the bare bands' conductivity masses, averaged over each edge's carriers at 300 K", "program": "The DFT code and BoltzTraP2 26.3.1", "known_error": "In our tests against HSE06 with spin–orbit coupling, r²SCAN's mean masses were 8% off for the electrons of 12 semiconductors and 13% off for the holes of nine, which were mostly too light."}, "notes": ["A carrier's mass is the harmonic mean over directions.", "The distance to the next band is the least at one k-point, among the states within 0.1 eV of the edge.", "The remaining notes are on the crystal's structure and ground state.", "The gap in r²SCAN is typically 20 to 30% too narrow, by our tests."], "structure": {"cell": {"a": 6.598, "b": 6.88, "c": 3.136}, "sites": [["Sc", "2a", 0, 0, 0], ["Sb", "2c", 0.5, 0, 0.5], ["O", "4h", 0.205, 0, 0.5], ["O", "4i", 0, 0.3129, 0]], "relaxed_in": "r²SCAN", "starting_structure": "a calculated one, made by putting other elements into a structure from the Materials Project or the Crystallography Open Database and relaxing it with the learned potential PET-OMat"}, "values": {"electron_mass_mₑ": 0.38, "electron_masses_by_direction_mₑ": {"along a": 0.32, "along c": 0.33, "along b": 0.57}, "electron_density_of_states_mass_mₑ": 0.38, "effective_density_of_conduction_states_at_300_K_per_cm3": 6e+18, "conduction_bottom_at": "Γ", "distance_to_the_next_conduction_band_eV": 2.87, "hole_mass_mₑ": 1.8, "hole_masses_by_direction_mₑ": {"along a": 1.6, "along b": 1.8, "along c": 2.1}, "hole_density_of_states_mass_mₑ": 1.8, "effective_density_of_valence_states_at_300_K_per_cm3": 5.8e+19, "valence_top_at": "Γ", "distance_to_the_next_valence_band_eV": 0.62}, "ground_state": {"method": "r²SCAN", "program": "dft", "energy_above_hull_meV_per_atom": 0, "magnetic_order": "none"}, "run_times": {"this_property": ["r²SCAN single point with band energies, 6 runs (6 atoms, 128 k-points): from 5 s (bands at 74 k-points) to 9 s (bands at 320 k-points) on 4 vCPUs (AMD EPYC), summing to 44 s.", "BoltzTraP2, band interpolation and Boltzmann transport (6 atoms, 2 bands, 395 irreducible k-points): 37 s on 4 vCPUs (AMD EPYC).", "Together these used 5.4 vCPU-minutes."]}}